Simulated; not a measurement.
{"formula": "Sr2NiBr6", "space_group": "P2_1/c", "property": "effective masses", "method": {"name": "r²SCAN+U+rVV10 without spin–orbit coupling or phonons, as the bare bands' conductivity masses, averaged over each edge's carriers at 300 K", "program": "The DFT code and BoltzTraP2 26.3.1"}, "notes": ["A carrier's mass is the harmonic mean over directions.", "The distance to the next band is the least at one k-point, among the states within 0.1 eV of the edge.", "The moments are held in their order, which a real crystal may have lost at 300 K. Another order, even of nearly the same energy, can halve or double a heavy mass.", "Values are capped at 50 mₑ. A heavier mass is only rough, and the interpolation's noise can make it far too light.", "These masses can depend strongly on the U, and with the same U two codes differed by a quarter in one of our tests. Real carriers in such a crystal may hop as small polarons, which are left out.", "Coordinates of k are in the reciprocal axes of the conventional cell.", "The remaining notes are on the crystal's structure and ground state.", "In our tests on five chlorides and bromides, the gap in r²SCAN with a U was up to 1.5 eV too narrow.", "r²SCAN+U+rVV10 can choose the wrong magnetic order, or give one to a crystal that really has none."], "caution": "Some of these results are doubtful; see the notes after them.", "structure": {"cell": {"a": 6.784, "b": 7.745, "c": 11.775, "beta": 124.3}, "sites": [["Sr", "4e", 0.2848, 0.1075, 0.7459], ["Ni", "2a", 0, 0, 0], ["Br", "4e", 0.1411, 0.0211, 0.2492], ["Br", "4e", 0.2156, 0.7007, 0.0519], ["Br", "4e", 0.3695, 0.169, 0.0525]], "relaxed_in": "r²SCAN+U+rVV10 (U = 2.4 eV on Ni)", "starting_structure": "a calculated one from the Alexandria database"}, "values": {"electron_mass_mₑ": 28, "electron_masses_by_direction_mₑ": {"along b": 12, "along a": 50, "normal to the ab plane": "over 50"}, "electron_density_of_states_mass_mₑ": 13, "effective_density_of_conduction_states_at_300_K_per_cm3": 1.2e+21, "conduction_bottom_at": "zone-boundary point k = (0.5, 0.5, 0)", "distance_to_the_next_conduction_band_of_its_spin_eV": 0.04, "hole_mass_mₑ": 8.3, "hole_masses_by_direction_mₑ": {"at 3° from the normal to the ab plane": 3.2, "at 3° from a": 32, "along b": "over 50"}, "hole_density_of_states_mass_mₑ": 12, "effective_density_of_valence_states_at_300_K_per_cm3": 9.9e+20, "valence_top_at": "zone-boundary point k = (0.5, 0.5, −0.5)", "distance_to_the_next_valence_band_of_its_spin_eV": 0.07}, "ground_state": {"method": "r²SCAN+U+rVV10", "program": "dft", "energy_above_hull_meV_per_atom": 5, "magnetic_order": "antiferromagnetic"}, "notes_on_the_results": {"notes": ["The conduction band comes within 0.02 eV of its bottom at the zone-boundary point k = (0.5, 0.5, −0.5) too.", "Electrons, whose edge lies at the zone-boundary point k = (0.5, 0.5, 0): 11.7 mₑ along b, 49.7 along a and 440 normal to the ab plane, with a harmonic mean of 27.9. Their band comes within 0.02 eV of that edge at the zone-boundary point k = (0.5, 0.5, −0.5), where the gap counts as direct. Their density-of-states mass, with all bands and valleys, is 13.0 mₑ. At the edge's own wavevector, the next band of its spin lies 0.12 eV higher. Among the states within 0.1 eV of the edge, that vertical distance falls to about 0.04 eV.", "Holes, whose edge lies at the zone-boundary point k = (0.5, 0.5, −0.5): 3.18 mₑ at 3° from the normal to the ab plane, 31.9 at 3° from a and 58 along b, with a harmonic mean of 8.27. Their density-of-states mass, with all bands and valleys, is 11.6 mₑ. At the edge's own wavevector, the next band of its spin lies 0.31 eV lower. Among the states within 0.1 eV of the edge, that vertical distance falls to about 0.07 eV."], "on_the_method": {"known_error": "We have no test on magnets or on bands as narrow as its electrons' and holes', whose masses depend strongly on the functional and the U, and whose real carriers often hop as small polarons."}}, "run_times": {"this_property": ["r²SCAN+U+rVV10 single point with band energies, 6 runs (18 atoms, 72 k-points, spin-polarised): from 18 s (bands at 1 k-point) to 2.5 min (bands at 320 k-points) on 16 vCPUs (Intel Xeon), summing to 7.9 min.", "BoltzTraP2, band interpolation and Boltzmann transport (18 atoms, 16 bands, 366 irreducible k-points): 9 s on 4 vCPUs (Intel Xeon).", "Together these used 2.1 vCPU-hours."]}}